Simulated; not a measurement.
{"step": "O–H → H on another O, sought towards the channel's middle, in a cell of charge +1", "site": "one of the stack's own O atoms", "place": "3.2 Å into the amorphous SiO₂ from interface 1, amorphous InGaZnO₄ under amorphous SiO₂", "stack": "amorphous SiO₂ on amorphous InGaZnO₄", "series": ["a proton's hop in amorphous SiO₂, towards the channel's middle, in a stack of amorphous SiO₂ on amorphous InGaZnO₄, by its depth at interface 1, amorphous InGaZnO₄ under amorphous SiO₂"], "model": "The clean cell has 245 atoms and is 11.0 × 11.0 Å in the plane. It repeats 14 Å of amorphous InGaZnO₄ and 12 Å of amorphous SiO₂, with no vacuum. The periodic stack has 14 Å of amorphous InGaZnO₄ and 12 Å of amorphous SiO₂, with two abrupt interfaces and no hydrogen. Both glasses were melted and quenched together, with walls to keep their cations from mixing, on the learned potential NEP89, and then annealed on the learned potential PET-MAD, while a restraint kept the layers from polarising along the normal. This one was chosen from 8 that r²SCAN relaxed, by their energies, gaps, built-in fields and odd coordinations. r²SCAN aged it by keeping whichever of 644 local disturbances lowered it, and relaxed its atoms and its period at a fixed area. The disorder of so small a cell leaves a built-in field of about 0.6 V/nm in the amorphous SiO₂, in r²SCAN. It is one model of many possible local structures.", "method": "Plane-wave PAW DFT in our DFT code, with waves that fade out about a cutoff of 510 eV and end at 561, the one k-point (¼, ¼, ¼) and 0.01 eV of Gaussian smearing. A model of springs sketched routes for this step, with its possible partners and the sides from which they meet. A learned potential followed those, and proposed 3 routes. The meta-GGA r²SCAN took a single point at each one's top, and relaxed the ends of each, with all atoms free in a fixed lattice. It ran a climbing-image nudged elastic band of five inner images on 1 of them. The screened hybrid HSE06 then relaxed that route's ends and band again. The values in the double range-separated hybrid HISS are single points on HSE06's structures. A charge's periodic images are removed by this study's own solution of Komsa and Pasquarello's model for layered dielectrics. A band edge is the bulk's in the same functional, lined up by the potential in its layer. Every functional's start, top and end were solved with a search for lower electronic states. This is one step at one site of one model, and another mechanism can be lower. The energies have no vibrations, tunnelling or temperature.", "known_errors": "Against 10 measured activation energies of H₂'s reaction with dangling bonds and of the H's loss, with zero-point terms, HSE06 was 0.35 eV off on average (16% of their size). That missed our marks, but beat predicting no change between like cases. The others' mean misses were: HISS 0.36 eV (17%), r²SCAN 0.39 eV (18%). At the Si and Ge of a channel, its barriers counted from H₂ in the gas were on average 0.33 eV too low (21%), and its energies to free an H atom 0.48 eV too high (18%). Some of the measured barriers count from H₂ dissolved in the oxide, which could move that first error by 0.1 eV (6%) either way. Those are all in Si, SiGe, SiC or SiO₂, and no other material's, passivant's or step's energy was checked. In 162 cases drawn at random, a wider search from another seed found a top over 0.1 eV lower in r²SCAN for 11, by up to 1.05 eV (65% of its barrier). In 124 cases, VASP's r²SCAN barrier on the same structures differed by 0.01 eV on average (0.9%).", "notes": ["In HSE06 and r²SCAN an atom over 5 Å away moves by over 0.4 Å between the ends, so the energies may include a change in the stack itself.", "The two paths differ in whether Zn49–O61 changes, so some of the functionals' spread may come from that."], "conventions": "The reaction energy is the end's less the start's. Each is this route's own local minimum, with the reactants or the products side by side, and their lowest form can lie well under it. Atoms keep their numbers in the clean stack, but for added ones and the site's own H, which follow those, and z runs across the layers. Each near atom is given in one periodic image, so a bond may cross the cell's edge. An IAO charge is an atom's charge in our DFT code's intrinsic atomic orbitals. This thin cell's gap is wider than the bulk's, so it can hold a carrier on atoms that it would leave in a thick layer.", "bonds_in_HSE06": {"broken": ["Zn54–O61", "O200–H246"], "formed": ["Zn49–O61", "Zn54–O108", "O107–H246"]}, "barrier_eV": {"HSE06": 0.78, "HISS": 0.91, "r²SCAN": 0.72}, "reverse_barrier_eV": {"HSE06": 1.94, "HISS": 2.04, "r²SCAN": 1.89}, "reaction_energy_eV": {"HSE06": -1.16, "HISS": -1.13, "r²SCAN": -1.17}, "agreement_of_the_functionals": {"spread_of_the_barrier": "0.19 eV, or 24% of HSE06's barrier", "all_give_the_reaction_energy_one_sign": true}, "paths": {"HSE06": {"distance_along_it_angstrom": [0.0, 0.8, 1.8, 2.64, 3.64, 4.93, 6.16], "uncorrected_energy_eV": [0.0, 0.06, 0.16, 0.32, 0.8, -1.07, -1.13], "lengths_angstrom": {"Zn49–O61": [2.64, 2.66, 2.65, 2.67, 2.67, 2.63, 2.28], "Zn54–O61": [2.2, 2.18, 2.18, 2.18, 2.19, 2.21, 2.79], "Zn54–O108": [2.88, 2.91, 2.91, 2.91, 2.91, 2.87, 2.23], "O107–H246": [3.34, 3.28, 2.82, 2.29, 1.34, 0.97, 0.98], "O200–H246": [0.97, 0.96, 0.97, 0.97, 1.17, 2.65, 2.76]}}, "r²SCAN": {"distance_along_it_angstrom": [0.0, 1.07, 2.48, 3.58, 4.5, 5.96, 6.04], "uncorrected_energy_eV": [0.0, 0.04, 0.24, 0.75, -0.91, -1.14, -1.14], "lengths_angstrom": {"Zn54–O61": [2.23, 2.2, 2.19, 2.21, 2.21, 2.75, 2.75], "Zn54–O108": [2.78, 2.81, 2.82, 2.82, 2.81, 2.24, 2.23], "O107–H246": [3.37, 3.18, 2.37, 1.35, 0.97, 0.98, 0.98], "O200–H246": [0.97, 0.97, 0.98, 1.18, 2.32, 2.77, 2.77]}}}, "hydrogen's_vibrations_in_r²SCAN": {"moving_atoms_with_all_others_held": ["H246"], "harmonic_modes_per_cm": {"start": [258, 1072, 3628], "top": ["1175i", 1085, 1962], "end": [649, 1039, 3267]}, "zero_point_energy_to_add_eV": {"barrier": {"H": -0.119, "D": -0.084}, "reverse_barrier": {"H": -0.118, "D": -0.084}, "reaction_energy": {"H": 0.0, "D": 0.0}}}, "rates": {"about": "Estimates as (kT/h) exp(−barrier/kT), with any zero-point term above, and with no entropy or tunnelling. They are for atoms that already lie as at that end, so the supply of a reactant isn't in them. A barrier under 0.15 eV has none, nor has a path with no top between its ends, or an end that is held or that lies over a dip. The isotope ratio is from the harmonic partition functions of the modes above. An error of 0.1 eV is a factor of 18 at 125 °C, and of 6 at 400 °C.", "forward at 125 °C": {"log10_per_second": {"HSE06": 4.6, "HISS": 2.9, "r²SCAN": 5.3}, "spread_in_decades": 2.4, "rate_over_that_with_D_for_every_moving_H": 3.4}, "forward at 400 °C": {"log10_per_second": {"HSE06": 8.2, "HISS": 7.2, "r²SCAN": 8.6}, "spread_in_decades": 1.4, "rate_over_that_with_D_for_every_moving_H": 2.3}, "reverse at 125 °C": {"log10_per_second": {"HSE06": -10.1, "HISS": -11.4, "r²SCAN": -9.5}, "spread_in_decades": 1.9, "rate_over_that_with_D_for_every_moving_H": 3.1}, "reverse at 400 °C": {"log10_per_second": {"HSE06": -0.5, "HISS": -1.2, "r²SCAN": -0.1}, "spread_in_decades": 1.1, "rate_over_that_with_D_for_every_moving_H": 2.1}}, "electrons_in_HSE06": {"gap of amorphous InGaZnO₄, eV": 2.62, "start": {"iao_charges": {"H246": 0.47, "O107": -0.9, "O200": -0.76}}, "top": {"iao_charges": {"H246": 0.42, "O107": -0.87, "O200": -0.82}}, "end": {"iao_charges": {"H246": 0.42, "O107": -0.78, "O200": -0.91}}}, "ends_in_HSE06": {"start": [{"atom": "H246", "bonds_angstrom": {"O200": 0.965}}, {"atom": "O107", "bonds_angstrom": {"Si149": 1.55, "In30": 2.033}, "bond_angles_degrees": [127.1]}, {"atom": "O200", "bonds_angstrom": {"H246": 0.965, "Si149": 1.743, "Si144": 1.764}, "bond_angles_degrees": [113.4, 117.2, 129.4]}], "end": [{"atom": "H246", "bonds_angstrom": {"O107": 0.978}}, {"atom": "O107", "bonds_angstrom": {"H246": 0.978, "Si149": 1.655, "In30": 2.156}, "bond_angles_degrees": [107.8, 123.4, 127.8]}, {"atom": "O200", "bonds_angstrom": {"Si149": 1.588, "Si144": 1.634}, "bond_angles_degrees": [138.5]}]}, "near_atoms_in_HSE06_angstrom": {"start": {"H246": [1.16, 1.94, 0.91], "O200": [0.41, 1.64, 0.38], "O107": [-0.02, -0.3, -1.26], "Si149": [0.77, 1.03, -1.21], "Si144": [-1.15, 1.8, 1.19], "O101": [-1.85, 0.39, 1.21], "O190": [-1.9, -1.96, 0.31], "Si162": [-2.74, -0.61, 0.25], "O105": [2.39, 0.91, -1.21], "O194": [0.44, 2.2, -2.27], "O135": [-2.92, -0.06, -1.26], "O137": [-2.02, 2.73, 0.26], "In30": [-0.38, -1.45, -2.9], "O244": [2.77, -1.68, -1.21], "O191": [-0.53, 2.4, 2.55], "Si171": [-1.35, -3.17, 1.2], "Si174": [3.48, -0.28, -1.54], "O86": [0.01, -3.9, 0.67], "O127": [-1.19, -3.13, -1.98], "O176": [-1.76, 0.04, -3.67], "O123": [1.26, -1.03, -4.17], "Si164": [-0.46, 3.94, 3.17], "O206": [0.15, 4.84, 1.99], "O179": [1.59, 5.04, -0.22], "O61": [-0.02, 0.48, -6.32], "Zn49": [-1.53, -1.59, -6.96], "Zn54": [-0.64, 0.96, -8.38], "O108": [-3.35, 0.7, -9.31]}, "top, those over 0.1 Å from the start": {"H246": [0.0, 0.0, 0.0], "O200": [0.27, 1.06, 0.41], "O107": [0.1, -0.4, -1.27], "Si144": [-1.12, 1.7, 1.18], "O101": [-2.08, 0.43, 1.3], "Si162": [-2.85, -0.6, 0.27], "O105": [2.35, 0.98, -1.48], "O194": [0.28, 2.27, -2.13], "O137": [-1.83, 2.69, 0.17]}, "end, those over 0.1 Å from the start": {"H246": [-0.34, -0.96, -0.54], "O200": [0.26, 1.59, 0.34], "O107": [0.06, -0.46, -1.27], "Si149": [0.72, 1.05, -1.09], "O101": [-1.99, 0.48, 1.24], "O190": [-1.74, -1.82, 0.3], "O194": [0.33, 1.99, -2.34], "O137": [-2.09, 2.83, 0.34], "In30": [-0.43, -1.47, -3.11], "O123": [1.33, -1.11, -4.17], "O61": [-0.14, 0.24, -6.19], "Zn49": [-1.41, -1.5, -6.95], "Zn54": [-1.02, 0.94, -8.74], "O108": [-3.15, 0.76, -9.35]}}, "run_times": ["r²SCAN relaxation in our DFT code (245 atoms): 102 s on 16 vCPUs (AMD EPYC).", "r²SCAN single point with a search for lower states in our DFT code, 4 runs (245 to 246 atoms): 120 to 179 s each on 16 vCPUs (AMD EPYC).", "sketches of the reaction's routes from a model of springs: 6 s on 2 vCPUs (AMD EPYC).", "searches for saddles and their ends with a learned potential, and not DFT (246 atoms): 19 s on one shared H100.", "r²SCAN single point in our DFT code, 3 runs (246 atoms): 30 to 41 s each on 16 vCPUs (AMD EPYC).", "r²SCAN relaxation of a reaction's end in our DFT code, 6 runs (246 atoms): 77 to 123 s each on 16 vCPUs (AMD EPYC, Intel Xeon).", "r²SCAN elastic band in our DFT code (246 atoms): 978 s on 16 vCPUs (AMD EPYC).", "HSE06 relaxation in our DFT code (245 atoms): 22 s on one H200.", "HSE06 single point with a search for lower states in our DFT code, 4 runs (245 to 246 atoms): 33 to 39 s each on one H200.", "HSE06 relaxation of a reaction's end in our DFT code (246 atoms): 16 s on one H200.", "HSE06 relaxation of a reaction's end in our DFT code (246 atoms): 22 s on one H100.", "HSE06 elastic band in our DFT code (246 atoms): 91 s on one H100.", "HISS single point with a search for lower states in our DFT code, 4 runs (245 to 246 atoms): 55 to 66 s each on one H200.", "r²SCAN displacements of hydrogen in our DFT code, 3 runs (246 atoms): 162 to 168 s each on 16 vCPUs (AMD EPYC)."]}